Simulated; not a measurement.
{"formula": "Sc4PdCu2In", "space_group": "R-3m", "property": "relaxed structure and formation energy", "method": {"name": "r²SCAN", "program": "dft", "known_error": "On alloys and other crystals with few anions or none in our tests, it missed measured formation enthalpies by 0.05 eV per atom and volumes by 1.5% on average. Its competing phases and elements may have used any of our builds. Put on one zero, their energies agreed within 0.13 meV per atom in nine of ten, but about one magnetic run in fifty ended in another state."}, "notes": ["A learned potential took the relaxation's first steps, and DFT finished it. No distortion of lower symmetry was looked for, except any that an order of spins or orbitals brings, so the crystal may be unstable against one.", "The hull is built from a list of measured and predicted phases of these elements, in the same method. Most of those were relaxed by a learned potential and then loosely by DFT, which in a few left the potential's cell as it was.", "In our tests the cohesive energies of 22 transition metals missed by 0.4 eV per atom on average, and a compound carries its elements' errors in proportion.", "The states at the Fermi level are averaged over about 0.1 eV.", "A label such as Sc1 counts that element's sites, in the structure's order.", "The formation energy is relative to hcp Sc (ferromagnetic in r²SCAN, unlike the real metal; the moments lower that metal by about 40 meV per Sc atom), fcc Pd (ferromagnetic in r²SCAN, unlike the real metal; the moments lower that metal by about 10 meV per Pd atom), fcc Cu and tetragonal In.", "Our list of phases has no other structure of this formula, so none was compared."], "values": {"formation_energy_eV_per_atom": -0.481, "energy_above_hull_meV_per_atom": 34, "cohesive_energy_eV_per_atom": 4.28, "band_gap_eV": 0.0, "states_at_fermi_level_per_eV_per_atom": 0.74, "unenhanced_sommerfeld_coefficient_mJ_per_K2_per_mol_of_atoms": 1.73, "density_g_per_cm3": 5.89, "volume_Å3_per_atom": 18.61, "magnetic_order": "none", "dimensions_of_bonding": 3, "is_polar": false, "nearest_neighbours_Å": {"Sc–Pd": 2.73, "Sc–Cu": 2.81, "Sc–In": 2.95}, "neighbours": {"Sc1": "1 Pd at 2.73 Å, 4 Cu (3 at 2.81 and 1 at 2.92 Å), 3 In at 2.95 Å and 6 Sc (3 at 3.32 and 3 at 3.54 Å)", "Sc2": "3 Pd at 2.85 Å, 4 Cu (1 at 2.90 and 3 at 2.99 Å), 1 In at 3.02 Å and 6 Sc (3 at 3.20 and 3 at 3.32 Å)", "Pd": "8 Sc (2 at 2.73 and 6 at 2.85 Å) [cube]", "Cu": "8 Sc at 2.81 to 2.99 Å and 3 In at 3.26 Å", "In": "8 Sc (6 at 2.95 and 2 at 3.02 Å) and 6 Cu at 3.26 Å"}, "shortest_distances_of_other_pairs_Å": {"Pd–Cu": 3.42}, "lowest_mixture_of_other_formulas": [{"formula": "Sc2Cu2In", "space_group": "P4/mbm", "share_of_atoms": 0.312, "formation_energy_eV_per_atom": -0.419, "structure_is_from": "the Materials Project"}, {"formula": "Sc4Pd3Cu", "space_group": "P4/mmm", "share_of_atoms": 0.286, "formation_energy_eV_per_atom": -0.749, "structure_is_from": "Alexandria"}, {"formula": "Sc6PdCu5", "space_group": "Cmmm", "share_of_atoms": 0.214, "formation_energy_eV_per_atom": -0.378, "structure_is_from": "Alexandria"}, {"formula": "Sc2In", "space_group": "P6_3/mmc", "share_of_atoms": 0.188, "formation_energy_eV_per_atom": -0.477, "structure_is_from": "the Materials Project"}], "energy_above_that_mixture_meV_per_atom": 34}, "structure": {"cell": {"a": 4.723, "c": 23.125}, "sites": [["Sc", "6c", 0, 0, 0.118], ["Sc", "6c", 0, 0, 0.3696], ["Pd", "3a", 0, 0, 0], ["Cu", "6c", 0, 0, 0.2441], ["In", "3b", 0, 0, 0.5]], "relaxed_in": "r²SCAN", "before_relaxation": {"source": "a calculated one from the Alexandria database", "space_group": "R-3m", "cell": {"a": 4.752, "c": 23.304}, "sites": [["Sc", "6c", 0, 0, 0.118], ["Sc", "6c", 0, 0, 0.3698], ["Pd", "3a", 0, 0, 0], ["Cu", "6c", 0, 0, 0.2439], ["In", "3b", 0, 0, 0.5]]}}, "notes_on_the_results": {"notes": ["No lower state came from starting with parallel or opposed spins."]}, "run_times": {"relaxation_and_ground_state": ["The learned potential PET-MAD, first guess at the structure, which DFT may not use (8 atoms): 17 s on 4 vCPUs (Intel Xeon).", "r²SCAN single point, 17 runs: from 13 s (8 atoms, 256 k-points, light settings) to 57 s (16 atoms, 128 k-points, spin-polarised, light settings) on 4 vCPUs (Intel Xeon), summing to 7.0 min.", "r²SCAN relaxation (8 atoms, 256 k-points, 5 steps): 22 s on 4 vCPUs (Intel Xeon).", "r²SCAN single point with band energies (8 atoms, 338 k-points, bands at 154 k-points): 5 s on 16 vCPUs (AMD EPYC).", "Together these used 32 vCPU-minutes."]}}